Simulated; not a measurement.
{"formula": "YHfF7", "space_group": "P2_1", "property": "electric field gradients and quadrupole couplings", "method": {"name": "r²SCAN", "program": "dft", "known_error": "In our tests on 74 crystals, 83 quadrupole couplings of various elements lay typically 10% from the measured ones, and within 25% four times in five, though small ones can be far off."}, "notes": ["The gradients are for atoms at rest. Vzz is the tensor's principal value of largest size. A coupling is the size of eQVzz/h, for the isotope's tabulated quadrupole moment Q (Stone, IAEA, INDC(NDS)-0833, 2021). A site's number counts its element's sites in the structure's order.", "Spin–orbit coupling is left out, which can move the gradients at and beside Hf. In our tests it moved some heavy elements' by next to nothing, and Bi's in Bi₂Se₃ by over half.", "The remaining notes are on the crystal's structure and ground state.", "The gap of a halide in r²SCAN is typically 25 to 35% too narrow, by our tests."], "caution": "Some of these results are doubtful; see the notes after them.", "values": {"sites": {"Y": {"Vzz_1e21_V_per_m2": 4.57, "asymmetry": 0.56}, "Hf": {"Vzz_1e21_V_per_m2": 4.67, "asymmetry": 0.99, "isotope": "177Hf", "quadrupole_coupling_size_MHz": 380, "highest_NQR_line_MHz": 72.9}, "F1": {"Vzz_1e21_V_per_m2": 5.39, "asymmetry": 0.61}, "F2": {"Vzz_1e21_V_per_m2": 5.63, "asymmetry": 0.38}, "F3": {"Vzz_1e21_V_per_m2": 5.91, "asymmetry": 0.24}, "F4": {"Vzz_1e21_V_per_m2": 6.14, "asymmetry": 0.04}, "F5": {"Vzz_1e21_V_per_m2": 5.2, "asymmetry": 0.2}, "F6": {"Vzz_1e21_V_per_m2": 6.11, "asymmetry": 0.11}, "F7": {"Vzz_1e21_V_per_m2": 6.23, "asymmetry": 0.2}}}, "structure": {"cell": {"a": 6.021, "b": 5.748, "c": 8.196, "beta": 103.04}, "sites": [["Y", "2a", 0.153, 0, 0.1872], ["Hf", "2a", 0.3154, 0.9922, 0.7256], ["F", "2a", 0.04, 0.2955, 0.0186], ["F", "2a", 0.0686, 0.2299, 0.7086], ["F", "2a", 0.0999, 0.7222, 0.7089], ["F", "2a", 0.2662, -0.0019, 0.4767], ["F", "2a", 0.3629, 0.9898, 0.9748], ["F", "2a", 0.4395, 0.2535, 0.2655], ["F", "2a", 0.4337, 0.729, 0.2546]], "relaxed_in": "r²SCAN", "starting_structure": "a calculated one from the Materials Project"}, "ground_state": {"method": "r²SCAN", "program": "dft", "energy_above_hull_meV_per_atom": 14, "magnetic_order": "none"}, "notes_on_the_results": {"notes": ["Where the asymmetry is near 1, Vzz's sign and axis say little."]}, "run_times": {"this_property": ["r²SCAN single point with electric field gradients (18 atoms, 144 k-points): 14 s on 16 vCPUs (AMD EPYC)."]}}